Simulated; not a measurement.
{"formula": "VW2Mo", "space_group": "F-43m", "property": "optical response and colour of a metal", "method": {"name": "r²SCAN", "program": "dft", "known_error": "In our tests on 21 metals, its reflectance near 633 nm missed the measured one by 4 percentage points in the median, but by 19 to 28 in copper, TiN and AuAl₂, and in an earlier test by 38 in VN."}, "notes": ["The spectrum is that of independent particles, without local fields or spin–orbit coupling. The free electrons' damping isn't calculated, but taken as 0.1 eV. The transitions between bands are smeared by 0.1 eV, and their lifetimes, which would smooth peaks and dips, are left out.", "A reflectance is a flat surface's at normal incidence, and the colour is that of its mirror reflection in daylight. They and ε are means over polarisations. The film is free-standing and has that mean ε, and the sunlight is AM1.5G. The sphere is far smaller than the wavelength, and a value for a range is a mean over photon energy.", "The lowest plasmon is taken as the first energy at which ε₁ rises through zero with an ε₂ under 2, or under 5 if that zero is sharp. The strongest peak of energy loss can lie far higher. Over 8 eV ε₁ often grazes zero, so the plasmon can be many eV wide, and another zero could have counted. Its energy hasn't been tested against measurement."], "structure": {"cell": {"a": 6.236}, "sites": [["V", "4a", 0, 0, 0], ["W", "4b", 0.5, 0.5, 0.5], ["W", "4c", 0.25, 0.25, 0.25], ["Mo", "4d", 0.75, 0.75, 0.75]], "relaxed_in": "r²SCAN", "starting_structure": "a calculated one from the Open Quantum Materials Database"}, "values": {"unscreened_plasma_energy_of_free_electrons_eV": 7.13, "lowest_plasmon_eV": 10.95, "interband_onset_eV": null, "reflectance_percent": {"450 nm": 55, "550 nm": 55, "633 nm": 59, "650 nm": 59}, "permittivity_at_633_nm": {"ε1": -1.5, "ε2": 26}, "interband_ε2": {"0.5 eV": 32, "0.75 eV": 31, "1 eV": 37, "1.25 eV": 35, "1.5 eV": 32, "2 eV": 25, "3 eV": 21, "5 eV": 26}, "plasmonic_quality_−ε1/ε2_at_633_nm": 0.06, "colour_CIELAB": {"L*": 80, "a*": 2, "b*": 2, "C*": 2}, "sunlight_absorbed_by_an_opaque_piece_percent": 36, "daylight_through_a_10_nm_film_percent": 18, "absorption_of_a_small_sphere_in_water_um2_per_um3": {"400 to 700 nm": 11, "700 to 1350 nm": 4.0}, "mean_interband_ε2_from_800_to_2500_nm": 33}, "ground_state": {"method": "r²SCAN", "program": "dft", "energy_above_hull_meV_per_atom": 2, "magnetic_order": "none"}, "notes_on_the_results": {"notes": ["The mean ε₁ first rises through zero at 2.14 eV, but with an ε₂ of 24 that is too damped to count as a plasmon. The lowest zero that is sharp, or has little loss, is the plasmon at 10.95 eV.", "Up to 8 eV, the mean ε₂ of the transitions between bands has local peaks of 38 at 1.1 eV and 26 at 4.9 eV. It is already over 1 at 0.3 eV, the lowest energy that is looked at, so no onset is given. A clear window, in which it stays under 1 just above the plasmon, is looked for only where the plasmon lies under 5 eV.", "The absorption of a small sphere of it in water has no strong, clear peak between 0.5 and 5 eV. The sphere's plasmon needs ε₁ near −3.5 and a small ε₂."]}, "run_times": {"this_property": ["r²SCAN single point with independent-particle optics (4 atoms, 1,024 k-points, 40 empty bands, k·p interpolation between the k-points): 2.2 min on 4 vCPUs (AMD EPYC)."]}}